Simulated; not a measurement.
{"formula": "Ba2La(CO3)3F", "space_group": "P2_1/m", "property": "Seebeck coefficient against doping and temperature", "of": {"carriers": "holes"}, "method": {"name": "Boltzmann equation at a constant relaxation time, on HSE06's bands with spin–orbit coupling, as our own script fitted them to its levels and r²SCAN's", "program": "The DFT code and BoltzTraP2 26.3.1", "known_error": "In our only tests with gaps over 1 eV in r²SCAN, on three oxides and TiCoSb, whose gaps reach 2.2 eV, it fell short of all 14 measured coefficients, typically by a third."}, "notes": ["BoltzTraP2 interpolated the bands from 96 k-points that symmetry leaves distinct, and misses further points near the edges by about 2 meV.", "Each mass is that of one parabolic band with as many holes and the same conductivity or Seebeck coefficient.", "While one sign of carrier conducts, the coefficient depends on how the relaxation time changes with energy, and not on its length. The second set of values has scattering in proportion to the density of states, which in doped crystals missed measurements by more, nearly always falling short, and sometimes had the wrong sign.", "The highest power factor is sought among the dopings of 10¹⁷ to 10²¹ per cm³ that give the coefficient the carriers' own sign, and leave the Fermi level within 0.5 eV of the gap.", "Doping only moves the Fermi level in the static crystal's bands, which is crude at 10²¹ per cm³. Phonon drag and polarons are left out, and whether the crystal can be so doped or so heated isn't calculated.", "The remaining notes are on the crystal's structure and ground state.", "The gap in r²SCAN is typically 20 to 30% too narrow, by our tests."], "caution": "Some of these results are doubtful; see the notes after them.", "structure": {"cell": {"a": 6.656, "b": 5.118, "c": 13.144, "beta": 102.64}, "sites": [["Ba", "2e", 0.2152, 0.25, 0.4251], ["Ba", "2e", 0.2742, 0.25, 0.0835], ["La", "2e", 0.2262, 0.25, 0.7384], ["C", "2e", 0.6681, 0.25, 0.372], ["C", "2e", 0.7459, 0.25, 0.0718], ["C", "2e", 0.7856, 0.25, 0.7734], ["O", "2e", 0.611, 0.25, 0.799], ["O", "2e", 0.8083, 0.25, 0.3171], ["O", "2e", 0.8664, 0.25, 0.0086], ["O", "4f", 0.1221, 0.5338, 0.2375], ["O", "4f", 0.3215, 0.5322, 0.8989], ["O", "4f", 0.4016, 0.5309, 0.6039], ["F", "2e", 0.9814, 0.25, 0.5711]], "relaxed_in": "r²SCAN", "starting_structure": "a calculated one from the Materials Project"}, "values": {"net_doping_per_cm3": [1e+18, 1e+19, 1e+20, 1e+21], "seebeck_coefficient_microvolt_per_K": {"300 K": [606, 408, 210, 42], "600 K": [667, 469, 271, 88], "900 K": [707, 509, 311, 124]}, "seebeck_coefficient_with_scattering_by_density_of_states_microvolt_per_K": {"300 K": [595, 396, 201, 23], "600 K": [648, 449, 250, 51], "900 K": [677, 479, 280, 81]}, "seebeck_coefficient_by_axis_microvolt_per_K": {"best conducting": {"300 K": [606, 407, 210, 48], "600 K": [672, 474, 277, 102], "900 K": [718, 520, 323, 140]}, "second": {"300 K": [608, 409, 211, 30], "600 K": [657, 459, 260, 54], "900 K": [683, 484, 285, 82]}, "third": {"300 K": [521, 323, 124, 133], "600 K": [635, 438, 252, 198], "900 K": [767, 569, 382, 240]}}, "conductivity_over_relaxation_time_1e18_per_ohm_m_s": {"300 K": [0.01, 0.1, 0.98, 8.2], "600 K": [0.009, 0.09, 0.89, 7.4], "900 K": [0.0079, 0.079, 0.78, 6.6]}, "conductivity_over_relaxation_time_by_axis_1e18_per_ohm_m_s": {"best conducting": {"300 K": [0.02, 0.19, 1.9, 16], "600 K": [0.018, 0.18, 1.8, 16], "900 K": [0.016, 0.16, 1.6, 15]}, "second": {"300 K": [0.01, 0.1, 1.0, 8.3], "600 K": [0.0092, 0.092, 0.9, 6.7], "900 K": [0.0074, 0.074, 0.72, 5.3]}, "third": {"300 K": [9.7e-05, 0.00095, 0.0072, 0.019], "600 K": [5e-05, 0.0005, 0.0045, 0.038], "900 K": [4.7e-05, 0.00047, 0.0046, 0.051]}}, "fermi_level_below_the_valence_band_top_eV": {"300 K": [-0.13, -0.07, 0.0, 0.15], "600 K": [-0.3, -0.18, -0.05, 0.13], "900 K": [-0.49, -0.31, -0.12, 0.11]}, "conductivity_mass_in_electron_masses": {"300 K": [2.8, 2.8, 2.9, 3.4], "600 K": [3.1, 3.1, 3.2, 3.8], "900 K": [3.6, 3.6, 3.6, 4.3]}, "seebeck_mass_in_electron_masses": {"300 K": [2.4, 2.4, 2.3, 1.4], "600 K": [1.9, 1.9, 1.9, 1.5], "900 K": [1.7, 1.7, 1.7, 1.6]}, "highest_power_factor_over_relaxation_time_1e10_W_per_m_K2_s": {"300 K": 4.5, "600 K": 8.2, "900 K": 11}, "doping_at_that_power_factor_per_cm3": {"300 K": 2e+20, "600 K": 3e+20, "900 K": 5e+20}, "seebeck_coefficient_at_that_power_factor_microvolt_per_K": {"300 K": 171, "600 K": 174, "900 K": 177}, "gap_of_these_bands_eV": 6.62}, "ground_state": {"method": "r²SCAN", "program": "dft", "energy_above_hull_meV_per_atom": 0, "magnetic_order": "none"}, "notes_on_the_results": {"notes": ["The bands are r²SCAN's, corrected by a fit to HSE06's own levels at 59 k-points. Near the edges the fit misses a point that is left out of it by about 24 meV, on average.", "The bands have a gap of 6.62 eV, against a gap of 4.75 eV in r²SCAN with spin–orbit coupling. HSE06 places f bands only roughly, so these results would be unreliable if the narrow f bands of La lay near a band edge, which this calculation doesn't tell.", "Within 0.3 eV of their top, the valence bands have maxima at the zone-boundary point k = (0.5, 0, −0.5) (one valley) and at the zone-boundary point k = (0.5, 0, 0) (one valley, 0.24 eV lower). Here k is in the reciprocal axes of the conventional cell. Near the conduction band's bottom the fit misses one of HSE06's own levels by 51 meV. Valleys with a barrier of under 15 meV between them count as one.", "The values without an axis are for grains of all orientations side by side. In so low a symmetry the axes are the conductivity's principal ones, which are found anew at each doping and temperature. It can conduct under 5% as well along the third as it does at best, so the coefficient there is of little use."]}, "run_times": {"this_property": ["r²SCAN+SOC single point with band energies, 5 runs (32 atoms, 24 k-points): from 22 s (bands at 5 k-points) to 82 s (bands at 42 k-points) on 16 vCPUs (AMD EPYC), summing to 3.8 min.", "Gaussian-process model of a hybrid's correction to the bands, 5 runs: 1 to 4 s each on 4 vCPUs (Intel Xeon), summing to 11 s.", "HSE06+SOC single point with band energies, 5 runs (32 atoms, 8 k-points, light settings): from 1.7 min to 1.9 min (both of those: bands at 12 k-points) on 32 vCPUs (AMD EPYC), summing to 9.1 min.", "BoltzTraP2, band interpolation and Boltzmann transport (32 atoms, 22 bands, 96 irreducible k-points): 4 s on 4 vCPUs (Intel Xeon).", "BoltzTraP2, band interpolation and search for valleys (32 atoms, 22 bands, 96 irreducible k-points): 2 s on 4 vCPUs (Intel Xeon).", "Together these used 5.9 vCPU-hours."]}}